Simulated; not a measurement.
{"formula": "LaCuO2", "space_group": "R-3m", "property": "point defect", "of": {"defect": "Zr on La's site"}, "method": {"name": "DD-RSH-CAM supercell at one k-point, with the atoms held where r²SCAN left them after a search in PBEsol, and corrected for its size", "program": "VASP 6.6.1, with our DFT code for the band gap and the permittivities, and pydefect 0.10.1 for the correction", "known_error": "Seventeen donors' levels were 0.19 eV from measured ones on average, but the six deeper than 0.1 eV were 0.4 off and the worst 1.7."}, "notes": ["Charges from +1 to −1 were calculated, in a supercell of 48 atoms whose images lie 9.8 Å apart. There, at one mean-value k-point, away from Γ, VASP relaxed eight defect structures with PBEsol, and then, with r²SCAN, the best at each charge that the defect held. A relaxation stops, often at its first step in the second functional, once it is predicted to gain under 4 meV more in the first or 8 meV in the second, and that gain is counted. One that runs out of steps may have up to 50 meV left. The size correction (after Kumagai and Oba) uses a static permittivity of 8.3 to 14.2 by axis.", "The remaining notes are on the crystal's structure and ground state.", "r²SCAN binds monovalent Cu in oxides too weakly against divalent Cu and the metal, by about 0.1 eV for each Cu atom in our test against measurement. So it makes Cu₂O unstable against CuO and Cu, though the real one is stable.", "r²SCAN puts Cu's and Ag's filled d levels too high, so such a compound's gap is typically 0.8 to 1.5 eV too narrow, and can close."], "caution": "Some of these results are doubtful; see the notes after them.", "values": {"host_band_gap_eV": 4.77, "stable_charges": [1, -1], "transition_levels": [{"charges": "+1/-1", "above_valence_band_eV": 4.15, "below_conduction_band_eV": 0.61}]}, "structure": {"cell": {"a": 3.853, "c": 16.889}, "sites": [["La", "3a", 0, 0, 0], ["Cu", "3b", 0, 0, 0.5], ["O", "6c", 0, 0, 0.3937]], "relaxed_in": "r²SCAN", "starting_structure": "a measured one from the Crystallography Open Database"}, "ground_state": {"method": "r²SCAN", "program": "our DFT code", "energy_above_hull_meV_per_atom": 19, "magnetic_order": "none"}, "notes_on_the_results": {"notes": ["VASP then ran DD-RSH-CAM on four of the defect's structures and on the perfect cell, with the atoms held. Those are the states that were stable in r²SCAN or might become so, and the hybrid hasn't tested any other charge. The valence-band top is the perfect cell's highest level, moved by r²SCAN's step from its k-point to the true top, and the gap of 4.8 eV is DD-RSH-CAM's by our DFT code. DD-RSH-CAM's share of exact exchange falls from 100% at short range to 22% at long range, which is the inverse of the crystal's electronic permittivity, and is half way between at 0.4 Å. In our tests DD-RSH-CAM gives Cu₂O its measured gap, but makes those of CuCl, CuBr and CuI 0.5 to 0.8 eV too wide.", "As the Fermi level rises through the gap, the defect's charge goes from +1 to −1. (+1/−1) lies 4.15 eV above the valence-band top and 0.61 eV below the conduction-band bottom. It takes more than one electron at once (negative U), and there the charge 0 lies 0.30 eV higher.", "Counting from the valence-band top, the study from r²SCAN's energies, in HSE06's gap of 3.9 eV, has (+1/−1) at 3.17 eV. That puts (+1/−1) 0.70 eV below HSE06's conduction-band bottom.", "At a charge of +1, it has 6 O at 2.15 Å, where La had 6 O at 2.45 Å. At a charge of −1, it has 6 O at 2.13 to 2.32 Å, where La had 6 O at 2.45 Å, and lies 0.3 Å off the site, and 3 Cu atoms have moved 0.8 Å off their sites.", "Where Zr has a partly filled d or f shell, its levels are less sure, since its structures and spins are r²SCAN's, and a hybrid too can misplace such a shell. Much of the conduction-band bottom lies on La, whose 4f levels r²SCAN misplaces, so the defect's levels are less sure than usual.", "Places off the site weren't searched at a charge of +1, and so small an ion may lie lower at one. Only the nearest neighbours are listed, so longer bonds may be left out."]}, "run_times": {"this_property": ["Our DFT code, r²SCAN DFPT permittivity and Born charges with their ground state (4 atoms, 196 k-points, further k-points of its own for the field's response): 17 s on 4 vCPUs (AMD EPYC).", "Our DFT code, RPA@r²SCAN dielectric matrix at one q-point with its ground state (4 atoms, 2×2×2 k-mesh, 650 empty bands, 150 eV screening cutoff): 9 s on 4 vCPUs (Intel Xeon).", "Our DFT code, DD-RSH-CAM single point (4 atoms, 196 k-points): 21 s on 16 vCPUs (AMD EPYC).", "Our DFT code, DD-RSH-CAM's screened stand-in single point with band energies, 2 runs (4 atoms, 196 k-points, bands at 1 k-point): 21 to 24 s each on 16 vCPUs (AMD EPYC).", "Our DFT code, r²SCAN single point (4 atoms, 196 k-points): 6 s on 4 vCPUs (AMD EPYC).", "Our DFT code, HSE06 single point with band energies (4 atoms, 196 k-points, bands at 1 k-point): 17 s on 16 vCPUs (AMD EPYC).", "Our DFT code, r²SCAN single point with band energies (4 atoms, 256 k-points, bands at 4 k-points): 6 s on 4 vCPUs (AMD EPYC).", "Our DFT code, r²SCAN DFPT Γ-point phonons, permittivity and Born charges with their ground state (4 atoms, 196 k-points, further k-points of its own for the field's response): 22 s on 4 vCPUs (AMD EPYC).", "pydefect, finite-size charge corrections, 15 runs: 2 to 3 s each on 4 vCPUs (AMD EPYC), summing to 36 s.", "Its runs, timed or not, include those on the perfect crystal, and the semilocal search for the defect's structures."]}}